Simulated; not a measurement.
{"formula": "Cs2U3WO12", "space_group": "C2/m", "property": "band gap", "method": {"name": "HSE06, without phonons or spin–orbit coupling", "program": "dft", "known_error": "We have no test on such magnets, and in our tests on four magnetic dioxides of actinides HSE06 missed the measured gap by 0.3 eV on average."}, "notes": ["Whether the gap is direct is judged in the zone of the magnetic cell, which is twice as large as the crystal's primitive cell and folds its bands.", "Spin–orbit coupling, which is left out, splits a partly filled f shell, and may change this gap markedly.", "The remaining notes are on the crystal's structure and ground state.", "The ground state's moments on uranium are the spins alone, without the orbital moments that spin–orbit coupling brings. The real moments on uranium, and their order, may be quite different, or they may vanish.", "r²SCAN+U can choose the wrong magnetic order, or give one to a crystal that really has none.", "With a U, an order of the d orbitals can distort a crystal far more than it really does."], "caution": "The crystal's structure or ground state is in some doubt; see the notes after the results.", "structure": {"cell": {"a": 13.225, "b": 7.839, "c": 7.744, "beta": 123.69}, "sites": [["Cs", "4i", 0.374, 0, 0.1331], ["U", "2a", 0, 0, 0], ["U", "4f", 0.25, 0.25, 0.5], ["W", "2c", 0, 0, 0.5], ["O", "4i", 0.0547, 0, 0.7864], ["O", "4i", 0.3224, 0, 0.565], ["O", "8j", 0.1167, 0.1743, 0.5602], ["O", "8j", 0.1256, 0.1856, 0.1712]], "relaxed_in": "r²SCAN+U (U = 1 eV on uranium and 3 eV on W)", "starting_structure": "a calculated one from the Alexandria database"}, "values": {"band_gap_eV": 2.91, "gap_type": "direct", "least_direct_gap_eV": 2.91, "band_gap_with_spin_orbit_eV": null, "sizes_of_the_largest_moments_within_atomic_spheres_μB": {"U": 0.88}}, "ground_state": {"method": "r²SCAN+U", "program": "dft", "energy_above_hull_meV_per_atom": 4, "band_gap_eV": 1.51, "band_gap_with_spin_orbit_eV": 1.2, "magnetic_order": "antiferromagnetic"}, "notes_on_the_results": {"notes": ["HSE06 with spin–orbit coupling isn't set up here for magnets. The change that the coupling makes in r²SCAN+U would leave a gap of 2.59 eV, but what it does to this partly filled shell there needn't hold in HSE06.", "The remaining notes are on the crystal's structure and ground state.", "The crystal's relaxation began in space group R-3m with 18 atoms in the primitive cell, and didn't keep that symmetry.", "The ground state's band edges weren't searched for again with spin–orbit coupling, so its gap with that may be too wide."]}, "run_times": {"this_property": ["HSE06 single point with band energies, 2 runs (36 atoms, 15 k-points, bands at 5 k-points, spin-polarised): 9.1 to 9.6 min each on 32 vCPUs.", "PBEsol+U single point, 2 runs (36 atoms, 4 k-points, spin-polarised): 54 to 79 s each on 4 vCPUs (Intel Xeon).", "PBEsol+U search for the lowest filling of the orbitals (36 atoms, 4 k-points, spin-polarised, light settings): 2.9 min on 4 vCPUs (Intel Xeon).", "Together these used 10 vCPU-hours."]}}